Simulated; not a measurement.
{"formula": "Ni8GaGe2", "space_group": "C2/m", "property": "orbital make-up of the electronic states", "method": {"name": "r²SCAN, with Löwdin's projections of the states", "program": "our DFT code", "known_error": "In our tests on 61 crystals, our DFT code and VASP agreed within 0.05 eV on a centre and 1 point on a share nine times in ten, but another choice of orbitals often changes a share by 10 to 60% of itself, and typically moves a centre by 0.1 eV, or by 0.3 for an early metal's d and 0.7 for a metal's p."}, "notes": ["Our DFT code projects the states on free atoms' orbitals, made orthogonal by Löwdin's method, and our own script averages over energy, so counts and shares are approximate.", "A shell's centre is the mean energy of the middle 80% of its filled states, over all its element's atoms, and its marks are the means around their 10% and 90% points. Its count includes its share of the bonds, so a formally empty shell has one too.", "Energies are from the Fermi level, and states are counted down to −12 eV, or −17 for Ga 4s, Ga 4p, Ge 4s and Ge 4p. A shell may have gaps between its marks, so its centre is a mean and needn't be a level. Weight in a distant band can pull a mark far out, and the centre too.", "Densities of states are of both spins, and are converged to about 5%, except beside narrow peaks and in dips. Those at the Fermi level are averaged over about 0.1 eV, so beside a steep edge they take in its tail.", "The rest of the states lies in shells that aren't named, such as most elements' outer s, or in no orbital, as between the atoms. Most metals' empty p shells aren't projected on, so their neighbours' counts and shares take in part of that weight."], "structure": {"cell": {"a": 12.812, "b": 3.624, "c": 5.667, "beta": 108.96}, "sites": [["Ni", "4i", 0.0911, 0, 0.4628], ["Ni", "4i", 0.1752, 0, 0.922], ["Ni", "4i", 0.3476, 0, 0.7806], ["Ni", "4i", 0.4638, 0, 0.2666], ["Ga", "2a", 0, 0, 0], ["Ge", "4i", 0.2903, 0, 0.3323]], "relaxed_in": "r²SCAN", "starting_structure": "a calculated one from the Alexandria database"}, "values": {"filled_shells": {"Ni 3d": {"electrons_per_atom": 8.9, "centre_eV": -1.93, "lower_mark_eV": -3.8, "upper_mark_eV": -0.6}, "Ga 4s": {"electrons_per_atom": 1.3, "centre_eV": -7.74, "lower_mark_eV": -9.3, "upper_mark_eV": -3.9}, "Ga 4p": {"electrons_per_atom": 2.6, "centre_eV": -4.12, "lower_mark_eV": -7.0, "upper_mark_eV": -1.6}, "Ge 4s": {"electrons_per_atom": 1.5, "centre_eV": -9.94, "lower_mark_eV": -12.1, "upper_mark_eV": -4.6}, "Ge 4p": {"electrons_per_atom": 3.1, "centre_eV": -4.77, "lower_mark_eV": -7.5, "upper_mark_eV": -1.9}}, "states_at_the_fermi_level_per_eV_per_atom": 0.72, "mean_states_per_eV_per_atom_in_ranges_from_the_fermi_level": {"−1.5 to 0 eV": 1.86, "−0.3 to 0 eV": 0.93, "0 to 0.3 eV": 0.65, "0 to 1.5 eV": 0.4}, "shares_at_the_fermi_level_percent": {"Ni 3d": 80, "Ge 4p": 7, "Ga 4p": 3, "Ge 4s": 2, "Ga 4s": 1, "the rest": 7}, "states_at_the_fermi_level_per_eV_per_atom_of_its_element": {"Ni 3d": 0.79, "Ga 4s": 0.064, "Ga 4p": 0.25, "Ge 4s": 0.081, "Ge 4p": 0.28}}, "ground_state": {"method": "r²SCAN", "program": "our DFT code", "energy_above_hull_meV_per_atom": 72, "magnetic_order": "none"}, "notes_on_the_results": {"notes": ["Within 1.5 eV of the Fermi level the density of states, per eV and atom and averaged over about 0.1 eV, is highest (2.75) at −1.20 eV. It stays above half of that from −2.68 to −0.28 eV, which reaches beyond those 1.5 eV. Within 1.5 eV of the Fermi level it is lowest (0.27) at +1.15 eV.", "The remaining notes are on the crystal's structure and ground state.", "Another structure of this formula, one from Alexandria in space group Immm, lies 25 meV per atom below the crystal."]}, "run_times": {"this_property": ["Our DFT code, r²SCAN single point with density of states (11 atoms, 700 k-points, 4,332-point k-mesh for the density of states): 2.4 min on 16 vCPUs (Intel Xeon)."]}}